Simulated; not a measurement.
{"stack_from_the_bottom_up": "TiAl(101) | 7 atomic planes of N-terminated TiN(111) | TiAl(101)", "subject": "The electrical resistance and the adhesion of a thin crystalline layer between two conductors, as at the floor of a via in a chip's wiring.", "series": ["Conductors on both sides of 7 atomic planes of N-terminated TiN(111) (what changes is the conductor, and with it the match of the lattices)", "Liners between two crystals of TiAl(101) (what changes is the liner, which is one sheet, a film of about 1 nm, or a few such films)"], "method": {"structure": "Plane-wave PAW r²SCAN in our DFT code, at 0 K, with a smooth cutoff centred on 510 eV and no spin–orbit coupling. The slab has 68 atoms and 29 Å², with vacuum beyond it and a dipole correction. Its crystals share one plane lattice, at which each bulk was relaxed along the normal. Each lead's outer planes keep that bulk's spacing, and the upper ones move as one block. The rest was relaxed with 28 k-points in the plane and 0.2 eV of Gaussian smearing, with spin. The candidate forms were ranked without spin, and only the lowest few were tried with it.", "search": "The learned potentials PET-MAD-XS and PET-MAD proposed forms, in 360 relaxations and short anneals. Those varied each crystal's translation and twin, and the number of each lead's atoms at its face (by whole formula units), which come from or go to its bulk. 2 of 2 independent searches ended within 0.01 J/m² of PET-MAD's lowest. r²SCAN relaxed 6 forms, and the lowest that kept both leads' crystals whole is given. The faces, their terminations and orientation, and the repeat were chosen, and not searched. The interfaces were kept sharp, so mixing and reaction weren't tried.", "resistance": "Landauer transmission at zero bias between two semi-infinite perfect crystals, from plane-wave PAW DFT in our DFT code, in r²SCAN, PBEsol and LAK (the meta-GGA of Lebeda, Aschebrock and Kümmel), all on one structure. The junction's potential comes from a slab of 108 atoms, with about 15 Å or more of each crystal, k-points that span 38 Å or more, a Gaussian smearing of 0.1 eV and no search for lower electronic states. Each crystal's potential comes from a bulk run of its own. The plane waves fade out smoothly around 510 eV in r²SCAN, 480 eV in PBEsol and 570 eV in LAK. The conductance per area, G, is averaged over the electrons' energies at 300 K, with the atoms at rest, and is summed over 1,506 inequivalent k-points in r²SCAN, which the program refined. With G₁ and G₂ the perfect crystals' ballistic conductances, the specific resistance is 1/G − (1/G₁ + 1/G₂)/2, a formula that takes the arriving electrons' directions to be randomised. 1 fΩ m² is 10⁻¹⁵ Ω m².", "adhesion": "The work of adhesion parts two materials. A bare lead is left with a perfect, pure face, for which any atoms come from or go to its bulk, and a film stays on its other side. The stack has the same layers from both ends, so only its upper side was parted. Each half keeps the stack's plane lattice, and was shaken and relaxed by r²SCAN, with no search for reconstructions. The energies are single points with 64 k-points and 0.15 eV of smearing, extrapolated to none, each with a search for lower electronic states, which tries other magnetic orders in r²SCAN only. PBEsol and RPBE use r²SCAN's structures, scaled evenly to their own mean volume of the two leads."}, "checks_and_errors": {"resistance": "This method missed its lab check. On sharp joins of 27 pairs of elemental metals, the main method differed from the resistances measured in cold, mostly sputtered multilayers by a factor of 1.8 on average, with 16 too high, and several off by over threefold. A magnet counted by a quarter of the sum of its two spins' resistances. Without the 4 pairs that mix most in those samples the mean factor was 1.6. Where two pairs' measurements differ by over 75%, it ordered them rightly 83% of the time. Through a layer of h-BN it was many orders of magnitude under the one measurement, whose transferred sheet may not have been in clean contact. We found no usable measurement for a conducting liner, a residue or a compound's join. As a second code, SIESTA with TBtrans repeated 88 of our smaller junctions in PBEsol, on the same structures and by the same formula. Of those, 53 had a liner or residue, and 81 were drawn at random. It gave no result on 2 more. It hadn't finished 2 more. Our DFT code's whole resistance differed from SIESTA's by a median 1.9%, and by at most 17%.", "adhesion": "Works of adhesion missed our lab check, on 12 similar pairs, nearly all with Cu. Clean cells at 0 K differed from the measurements, most of which were made hot, by 99% of their size on average (10 too high).", "our_tests_of_these_stacks": "In 12 stacks, longer leads with refined k-points moved the resistance by under 4%, but by 9% through graphene. In eight, denser k-points moved the work by under 1%. Relaxing 4 Å more of each lead moved the work by up to 3%, and the resistance by up to 4% in six joins and by 5, 9 and 21% through three crystalline films. In 11 such stacks drawn at random, a search of twice the effort from another seed found a form over 0.01 J/m² lower once, by 0.08 J/m². The match matters more: Mo(001) | TiN(001) | Mo(001) had about three times the resistance and twice the adhesion with Mo[100] along TiN[110], atom for atom, as with their cube axes aligned, at 8:9 cells. ", "limits": "The film has no vacancies or grain boundaries, and its atoms are at rest, so it lacks a real film's own resistivity, and its resistance needn't rise with its thickness. A real liner is often amorphous, off its formula or oxidised. A small repeat has no widely spaced misfit dislocations, and fixes the crystals' orientation and strain."}, "layers_in_r²SCAN": {"lower TiAl": {"crystal": "L10", "surface_cells": 2, "principal_strains_in_the_plane_percent": [2.1, 1.6], "strain_along_the_normal_percent": -0.8}, "TiN": {"crystal": "rock salt", "surface_cells": 4, "principal_strains_in_the_plane_percent": [-3.1, -4.0], "height_from_its_lowest_atom_to_its_highest_A": 7.59, "mean_and_largest_distance_of_an_atom_from_its_crystal's_site_A": [0.02, 0.04], "least_angle_between_its_closest_rows_of_metal_atoms_and_those_of_the_crystal_below_deg": 0}, "upper TiAl": {"crystal": "L10", "surface_cells": 2, "principal_strains_in_the_plane_percent": [2.1, 1.6], "strain_along_the_normal_percent": -0.8, "least_angle_between_its_closest_rows_of_metal_atoms_and_those_of_the_crystal_below_deg": 0, "orientation": "the lower lead's"}, "atoms_added_to_the_lower_and_the_upper_lead's_perfect_face": [0, 0]}, "resistance": {"by_method": {"r²SCAN": {"specific_resistance_fOhm_m2": 2.18, "conductance_per_fOhm_m2": 0.2958, "perfect_crystal's_ballistic_conductance_per_fOhm_m2": 0.835, "percent_of_channels_reflected": 64.6, "program's_estimate_of_the_k_sum's_error_in_the_conductance_percent": 0.7}, "PBEsol": {"specific_resistance_fOhm_m2": 2.06, "conductance_per_fOhm_m2": 0.312, "perfect_crystal's_ballistic_conductance_per_fOhm_m2": 0.872, "percent_of_channels_reflected": 64.2, "program's_estimate_of_the_k_sum's_error_in_the_conductance_percent": 0.7}, "LAK": {"specific_resistance_fOhm_m2": 2.22, "conductance_per_fOhm_m2": 0.2913, "perfect_crystal's_ballistic_conductance_per_fOhm_m2": 0.826, "percent_of_channels_reflected": 64.7, "program's_estimate_of_the_k_sum's_error_in_the_conductance_percent": 0.7}}, "range_across_methods_as_percent_of_their_mean": 7.6, "what_it_adds_to_a_via_of_10_by_10_nm_in_r²SCAN_ohm": 21.8, "spin": "These resistances are without spin. "}, "adhesion": {"TiN | upper TiAl": {"work_of_adhesion_J_m2": {"r²SCAN": 5.8, "PBEsol": 6.67, "RPBE": 4.88}, "work_functions_of_the_parted_faces_in_r²SCAN_eV": {"lower half": 7.28, "upper half": 4.32}}}, "with_copper_for_comparison": {"Cu(111) | 7 atomic planes of N-terminated TiN(111) | Cu(111)": {"specific_resistance_fOhm_m2": {"r²SCAN": 2.62, "PBEsol": 2.2, "LAK": 2.89}, "work_of_adhesion_J_m2": {"r²SCAN": 1.85, "PBEsol": 2.19, "RPBE": 0.94}}}, "bonds_and_charges_in_r²SCAN": {"lower TiAl | TiN": {"spacing_of_the_two_first_layers_A": 1.19, "their_ranges_of_heights_A": [0.03, 0.04], "pairs_of_the_two_materials": {"Al-N": {"shortest_A": 2.0, "within_2.3_A": {"per_nm2": 20.8, "mean_A": 2.02}}, "Al-Ti": {"shortest_A": 2.96, "within_3.19_A": {"per_nm2": 20.8, "mean_A": 2.97}}, "Ti-N": {"shortest_A": 2.05, "within_2.59_A": {"per_nm2": 20.8, "mean_A": 2.07}}, "Ti-Ti": {"shortest_A": 2.95, "within_3.48_A": {"per_nm2": 20.8, "mean_A": 2.98}}}, "atoms_at_the_interface": {"lower TiAl": {"Al": {"atoms": 2, "mean_bader_charge_e": 1.18, "mean_hirshfeld_moment_muB": 0.02}, "Ti": {"atoms": 2, "mean_bader_charge_e": 1.32, "mean_hirshfeld_moment_muB": 0.09}}, "TiN": {"N": {"atoms": 4, "mean_bader_charge_e": -2.04, "mean_hirshfeld_moment_muB": 0.0}}}}, "TiN | upper TiAl": {"spacing_of_the_two_first_layers_A": 1.19, "their_ranges_of_heights_A": [0.04, 0.03], "pairs_of_the_two_materials": {"N-Al": {"shortest_A": 2.0, "within_2.3_A": {"per_nm2": 20.8, "mean_A": 2.02}}, "N-Ti": {"shortest_A": 2.05, "within_2.59_A": {"per_nm2": 20.8, "mean_A": 2.07}}, "Ti-Al": {"shortest_A": 2.96, "within_3.19_A": {"per_nm2": 20.8, "mean_A": 2.97}}, "Ti-Ti": {"shortest_A": 2.95, "within_3.48_A": {"per_nm2": 20.8, "mean_A": 2.98}}}, "atoms_at_the_interface": {"TiN": {"N": {"atoms": 4, "mean_bader_charge_e": -2.04, "mean_hirshfeld_moment_muB": 0.0}}, "upper TiAl": {"Ti": {"atoms": 2, "mean_bader_charge_e": 1.32, "mean_hirshfeld_moment_muB": 0.09}, "Al": {"atoms": 2, "mean_bader_charge_e": 1.18, "mean_hirshfeld_moment_muB": 0.02}}}}, "the leads' deeper relaxed planes": {"lower TiAl": {"Al": {"atoms": 4, "mean_bader_charge_e": -0.85, "mean_hirshfeld_moment_muB": 0.0}, "Ti": {"atoms": 4, "mean_bader_charge_e": 0.73, "mean_hirshfeld_moment_muB": 0.0}}, "upper TiAl": {"Ti": {"atoms": 4, "mean_bader_charge_e": 0.73, "mean_hirshfeld_moment_muB": 0.0}, "Al": {"atoms": 4, "mean_bader_charge_e": -0.85, "mean_hirshfeld_moment_muB": 0.0}}}, "net_bader_charge_e_per_nm2": {"lower TiAl": 15.8, "TiN": -31.6, "upper TiAl": 15.8}}, "notes": ["r²SCAN found moments of up to 1.4 μB in the stack, 1.4 μB in the lower half and 1.4 μB in the upper half, counting the slab's far faces.", "RPBE found moments of up to 1.1 μB in the stack, 1.1 μB in the lower half and 1.1 μB in the upper half, counting the slab's far faces.", "PBEsol found moments of up to 0.8 μB in the upper half, counting the slab's far faces."], "structure": {"about": "The relaxed slab. Its first 8 atoms and its next 8 are perfect crystal, which the lower and the upper lead continue.", "cell_A": [[5.7443, 0.0, 0.0], [-2.8722, 5.0218, 0.0], [0.0, 0.0, 42.0]], "atoms_A": [["Al", -1.436, 3.95, 8.794], ["Al", 1.436, 3.95, 8.794], ["Ti", 2.872, 1.439, 8.794], ["Ti", 0.0, 1.439, 8.794], ["Al", 1.436, 0.544, 6.5], ["Al", 4.308, 0.544, 6.5], ["Ti", 2.872, 3.055, 6.5], ["Ti", 0.0, 3.055, 6.5], ["Ti", 4.304, 0.883, 32.51], ["Ti", 1.431, 0.883, 32.51], ["Al", -0.005, 3.394, 32.51], ["Al", 2.868, 3.394, 32.51], ["Ti", 1.431, 4.289, 34.805], ["Ti", -1.441, 4.289, 34.805], ["Al", -0.005, 1.778, 34.805], ["Al", 2.868, 1.778, 34.805], ["Al", 1.435, 4.107, 15.705], ["Al", -1.437, 4.107, 15.705], ["Ti", -0.002, 1.626, 15.678], ["Ti", 2.871, 1.626, 15.678], ["Al", 4.308, 0.751, 13.415], ["Al", 1.436, 0.751, 13.415], ["Ti", 0.0, 3.273, 13.376], ["Ti", 2.872, 3.273, 13.376], ["Al", 4.308, 2.332, 11.08], ["Al", 1.436, 2.332, 11.08], ["Ti", 0.0, 4.853, 11.087], ["Ti", 2.872, 4.853, 11.087], ["N", -0.001, 4.895, 16.859], ["N", 2.871, 4.895, 16.859], ["N", 4.307, 2.432, 16.898], ["N", 1.435, 2.432, 16.898], ["Ti", 1.434, 0.739, 18.155], ["Ti", 4.306, 0.739, 18.155], ["Ti", 2.871, 3.227, 18.156], ["Ti", -0.001, 3.227, 18.156], ["N", -1.438, 4.078, 19.408], ["N", 1.434, 4.078, 19.408], ["N", 2.87, 1.563, 19.396], ["N", -0.002, 1.563, 19.396], ["Ti", 2.87, 4.93, 20.662], ["Ti", -0.003, 4.93, 20.662], ["Ti", 1.435, 2.395, 20.641], ["Ti", 4.307, 2.395, 20.641], ["N", 2.87, 3.247, 21.895], ["N", -0.002, 3.247, 21.895], ["N", 1.434, 0.74, 21.907], ["N", 4.306, 0.74, 21.907], ["Ti", 1.433, 4.098, 23.148], ["Ti", -1.439, 4.098, 23.148], ["Ti", -0.002, 1.565, 23.148], ["Ti", 2.87, 1.565, 23.148], ["N", 1.433, 2.431, 24.445], ["N", 4.305, 2.431, 24.445], ["N", 2.869, 4.894, 24.405], ["N", -0.003, 4.894, 24.405], ["Ti", 1.434, 0.678, 25.626], ["Ti", 4.306, 0.678, 25.626], ["Al", 2.869, 3.219, 25.598], ["Al", -0.003, 3.219, 25.598], ["Ti", -1.44, 4.058, 27.928], ["Ti", 1.432, 4.058, 27.928], ["Al", 2.868, 1.558, 27.889], ["Al", -0.004, 1.558, 27.889], ["Ti", 4.304, 2.484, 30.217], ["Ti", 1.432, 2.484, 30.217], ["Al", -0.004, 5.005, 30.225], ["Al", 2.868, 5.005, 30.225]]}, "run_times": ["r²SCAN relaxation of a bulk crystal, in our DFT code (2 atoms): 11 s on 16 vCPUs (AMD EPYC).", "r²SCAN relaxation of a bulk crystal, in our DFT code (2 atoms): 5 s on 8 vCPUs (AMD EPYC).", "r²SCAN relaxation of the bulk crystals on their common plane lattice, in our DFT code (2 atoms): 127 s on 16 vCPUs (Intel Xeon).", "search for the stack's forms with the learned potentials PET-MAD-XS and PET-MAD, 2 runs (68 atoms): 269 to 428 s each on 16 vCPUs (AMD EPYC).", "r²SCAN relaxation of the stack, in our DFT code, 7 runs (68 atoms): 128 to 697 s each on 16 vCPUs (AMD EPYC, Intel Xeon 6975P-C).", "r²SCAN single point, in our DFT code, 6 runs (20 to 68 atoms): 944 to 6,720 s each on 16 vCPUs (AMD EPYC 9755, Intel Xeon, Intel Xeon 6975P-C).", "r²SCAN relaxation of one of the parted halves, in our DFT code, 4 runs (20 to 48 atoms): 44 to 241 s each on 16 vCPUs (AMD EPYC 9755, Intel Xeon, Intel Xeon 6975P-C, Intel Xeon Platinum 8488C).", "PBEsol relaxation of a bulk crystal, in our DFT code (2 atoms): 10 s on 16 vCPUs (AMD EPYC).", "PBEsol single point, in our DFT code, 3 runs (20 to 68 atoms): 129 to 1,368 s each on 16 vCPUs (AMD EPYC, Intel Xeon).", "RPBE relaxation of a bulk crystal, in our DFT code (2 atoms): 25 s on 16 vCPUs (Intel Xeon).", "RPBE single point, in our DFT code, 3 runs (20 to 68 atoms): 112 to 970 s each on 16 vCPUs (Intel Xeon, Intel Xeon 6975P-C).", "r²SCAN transmission in our DFT code, 3 runs (108 atoms): 37 to 140 s each on one H100.", "PBEsol transmission in our DFT code, 2 runs (108 atoms): 38 to 102 s each on one H100.", "LAK transmission in our DFT code, 2 runs (108 atoms): 47 to 140 s each on one H100."]}